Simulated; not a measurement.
{"formula": "Sr8Co8O23", "space_group": "I4mm", "property": "band gap", "method": {"name": "HSE06, without phonons or spin–orbit coupling", "program": "dft"}, "notes": ["HSE06 exaggerates a metal's splitting of the spins, and can make a half-metal of one that really has no such gap, or no moments.", "The calculation keeps the crystal's symmetry, so it could miss a gap that needs orbitals or charges to order, or atoms to pair.", "The remaining notes are on the crystal's structure and ground state.", "r²SCAN+U can choose the wrong magnetic order, or give one to a crystal that really has none.", "With a U, an order of the d orbitals can distort a crystal far more than it really does."], "caution": "Some of these results are doubtful; see the notes after them.", "structure": {"cell": {"a": 10.833, "c": 7.705}, "sites": [["Sr", "8d", 0.2513, 0, 0], ["Sr", "8d", 0.2586, 0, 0.4979], ["Co", "2a", 0, 0, 0.2478], ["Co", "2a", 0, 0, 0.7573], ["Co", "4b", 0, 0.5, 0.2484], ["Co", "8c", 0.2489, 0.2489, 0.2492], ["O", "2a", 0, 0, 0.9975], ["O", "4b", 0, 0.5, 0.4983], ["O", "8c", 0.1155, 0.1155, 0.7129], ["O", "8c", 0.1185, 0.1185, 0.2791], ["O", "8c", 0.2348, 0.2348, 0.9979], ["O", "16e", 0.1287, 0.3695, 0.7484]], "relaxed_in": "r²SCAN+U (U = 2.3 eV on Co)", "starting_structure": "a calculated one from the Materials Project"}, "values": {"band_gap_eV": 0.0, "gap_of_one_spin_eV": 0.96, "sizes_of_the_largest_moments_within_atomic_spheres_μB": {"Co": 3.01, "O": 0.32}}, "ground_state": {"method": "r²SCAN+U", "program": "dft", "energy_above_hull_meV_per_atom": 62, "band_gap_eV": 0.0, "magnetic_order": "ferrimagnetic"}, "notes_on_the_results": {"notes": ["It is a half-metal in HSE06: the minority spin has a gap of 0.96 eV, with the Fermi level about 0.4 eV above the gap's lower edge.", "The moments change markedly in HSE06: one on Co is 3.01 μB, against 2.01 μB in r²SCAN+U.", "In r²SCAN+U it isn't a half-metal.", "HSE06's run for the gap ends with other moments than the ground state's: the net moment per formula unit goes from 16.09 to 20.00 μB.", "The remaining notes are on the crystal's structure and ground state.", "The crystal's structure is within 0.1 Å of space group I4/mmm.", "The crystal's relaxation began in space group I4/mmm with 39 atoms in the primitive cell, and didn't keep that symmetry.", "Two compounds that might be among its lowest competing phases, Sr₁₈Co₁₄O₄₅ (from the Materials Project, space group C2, with 77 atoms in its primitive cell) and Sr₅Co₄O₁₂ (from the Materials Project, space group P-3c1, with 126 atoms in its primitive cell), went uncalculated, so the energy above the hull may be too low.", "The crystal comes out as a metal with its U, which suits insulators: a U favours moments, and an order of charges or orbitals that would open a gap can be missed."], "on_the_method": {"known_error": "In our tests HSE06 and r²SCAN disagreed on which magnets are half-metals, as on Co₂MnSi and Co₂FeSi, and we have no test of one spin's gap against measurement."}}, "run_times": {"this_property": ["HSE06 single point with band energies, 2 runs (39 atoms, 45 k-points, bands at 11 k-points, spin-polarised): 15 to 43 min each on 32 vCPUs.", "PBEsol+U single point, 6 runs (39 atoms, 2×2×2 k-mesh, spin-polarised): 26 to 42 s each on 4 vCPUs (AMD EPYC), summing to 3.3 min.", "PBEsol+U search for the lowest filling of the orbitals (39 atoms, 2×2×2 k-mesh, spin-polarised, light settings): 4.0 min on 4 vCPUs (AMD EPYC).", "PBEsol+U single point, with its SCF unconverged (39 atoms, 2×2×2 k-mesh, spin-polarised): 78 s on 4 vCPUs (AMD EPYC).", "Together these used 31 vCPU-hours."]}}